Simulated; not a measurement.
{"formula": "BaPdZnSb2", "space_group": "P4/nmm", "property": "band gap", "method": {"name": "HSE06, without phonons or spin–orbit coupling, but for the values that name the coupling", "program": "dft", "known_error": "In our tests HSE06 closed several narrow gaps, of up to 0.3 eV, and an optical one of 0.75 eV. A zero can also be false where the real crystal has a lower symmetry."}, "values": {"band_gap_eV": 0.0, "band_gap_with_spin_orbit_eV": 0.0}, "structure": {"origin_choice": 2, "cell": {"a": 4.784, "c": 10.863}, "sites": [["Ba", "2c", 0.25, 0.25, 0.2527], ["Pd", "2c", 0.25, 0.25, 0.6191], ["Zn", "2a", 0.75, 0.25, 0], ["Sb", "2b", 0.75, 0.25, 0.5], ["Sb", "2c", 0.25, 0.25, 0.8698]], "relaxed_in": "r²SCAN+rVV10", "starting_structure": "a calculated one from the Open Quantum Materials Database"}, "ground_state": {"method": "r²SCAN+rVV10", "program": "dft", "energy_above_hull_meV_per_atom": 14, "band_gap_eV": 0.0, "band_gap_with_spin_orbit_eV": 0.0, "magnetic_order": "none"}, "notes_on_the_results": {"notes": ["The valence and conduction bands overlap, by at least 0.38 eV.", "When HSE06 is made self-consistent with spin–orbit coupling, any gap is still under 0.05 eV."]}, "run_times": {"this_property": ["HSE06 single point with band energies (10 atoms, 64 k-points, bands at 11 k-points): 35 s on 16 vCPUs (AMD EPYC).", "HSE06+SOC single point with band energies (10 atoms, 64 k-points, bands at 3 k-points): 2.3 min on 32 vCPUs (AMD EPYC).", "Together these used 84 vCPU-minutes."]}}